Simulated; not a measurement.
{"formula": "Li3Mn2US6", "space_group": "C2/m", "property": "magnetic ground state among collinear orders", "method": {"name": "r²SCAN", "program": "our DFT code", "known_error": "On compounds of Ce, Yb and the actinides in our tests, it told rightly whether a magnet has a net moment or is an antiferromagnet in 29 of 41, and gave moments to 30 of 43 that have no magnetic order. Its competing phases and elements may have used any of our builds. Put on one zero, their energies agreed within 0.13 meV per atom in nine of ten, but about one magnetic run in fifty ended in another state."}, "notes": ["The moments are spins alone, and a site's is that within a sphere whose radius is about 0.4 of its atom's shortest bond.", "A label such as S1 counts that element's sites, in the structure's order.", "The values with spin–orbit coupling rest on a further run, with no atom moved and the spins started along c. All the others leave it out. A small change in an actinide's spin doesn't show that the coupling matters little.", "A partly filled 5f shell has several states in r²SCAN, and a calculation can end in one that is up to 0.1 eV per atom above the lowest, with another gap and another ranking of the magnetic orders.", "The moments on uranium are the spins alone, without the orbital moment, which opposes the spin and is usually as large or larger. The real moments on uranium, and their order, may be quite different, or they may vanish.", "r²SCAN puts the filled 5f levels of uranium too high and the empty ones too low, so the real gap may be much wider than r²SCAN's.", "With spin–orbit coupling a gap in r²SCAN is usually too narrow, so it needn't be nearer the real one than the gap without."], "caution": "Some of these results are doubtful; see the notes after them.", "structure": {"cell": {"a": 6.407, "b": 11.097, "c": 6.486, "beta": 109.18}, "sites": [["Li", "2a", 0, 0, 0], ["Li", "4g", 0, 0.3336, 0], ["Mn", "4h", 0, 0.1669, 0.5], ["U", "2d", 0, 0.5, 0.5], ["S", "4i", 0.2438, 0, 0.7417], ["S", "8j", 0.2489, 0.3317, 0.7431]], "relaxed_in": "r²SCAN", "starting_structure": "a calculated one from the Alexandria database"}, "values": {"magnetic_order": "antiferromagnetic", "kind_of_order_is_decided_in_this_method": false, "net_moment_μB_per_formula_unit": 0.0, "site_moments_μB": {"Mn": [4.32, -4.32, 4.29, -4.29], "U": [1.19, -1.19], "S1": [0.04, -0.04], "S2": [0.04, -0.04]}, "with_spin_orbit": {"sizes_of_spin_moments_μB": {"Mn": 4.31, "U": 1.09}}, "without_it_on_the_same_k_points": {"sizes_of_spin_moments_μB": {"Mn": 4.31, "U": 1.19}}, "list_of_orders": [{"order": "the ground state's order (spins opposed in all of the Mn–Mn pairs at 3.70 Å, all of the U–U pairs at 6.48 Å and half of the Mn–Mn pairs at 6.48 Å)", "energy_meV_per_magnetic_atom": -3.2}, {"order": "spins opposed in all of the Mn–Mn pairs at 3.70 Å, none of the U–U pairs at 6.48 Å and half of the Mn–Mn pairs at 6.48 Å", "energy_meV_per_magnetic_atom": -2.9}, {"order": "parallel spins", "energy_meV_per_magnetic_atom": 0}, {"order": "Mn opposed to U (0.9 μB on U)", "energy_meV_per_magnetic_atom": 31}]}, "ground_state": {"method": "r²SCAN", "program": "our DFT code", "energy_above_hull_meV_per_atom": 0}, "repeats": [{"of": "relaxation and ground state", "report": ["VASP relaxed Li₃Mn₂US₆ again in r²SCAN, from our DFT code's structure but with its own starting spins, with VASP's own PAW files and energies of the elements. Our DFT code's values are in brackets.", "It has space group C2/m, with a = 6.409 Å (6.407 Å), b = 11.102 Å (11.097 Å), c = 6.489 Å (6.486 Å), β = 109.17° (109.18°), and no atom shifted by more than 0.006 Å within the cell.", "Formation energy: −1.465 eV per atom (−1.453).", "Volume: 18.17 Å³ per atom (18.15).", "Gap: 1.08 eV (1.14).", "Net moment: 1.00 μB per formula unit (0.00).", "Largest site moment: 4.32 μB (4.32).", "Magnetism: undecided, since the lowest states are too close to rank with confidence. One has opposed spins and no net moment, and the results here are for another, which is ferrimagnetic, with a net moment of 1.00 μB per formula unit (μ₀M = 0.053 T). Spins are opposed in all of the Mn–Mn pairs at 3.70 Å and in half of the Mn–U pairs at 3.70 Å. The moments within atomic spheres, whose radii are about 0.4 of each atom's shortest bond and so grow with it, are Mn ±4.29, U 1.19, S1 −0.04, S2 −0.04 μB.", "No state is clearly lower than this one, of those found from 23 collinear starts. On the structure relaxed from parallel spins, rougher runs with fewer k-points give the states these energies in meV per Mn or U atom, by the share of Mn–Mn pairs that are opposed: this order (all at 3.71 Å and half at 6.51 Å), −33; 1/3 at 3.71 Å and none at 6.51 Å, −28; 1/3 at 3.71 Å and all at 6.51 Å, −28; 1/3 at 3.71 Å and 1/4 at 6.51 Å, −28; parallel on Mn with U opposed, 0. With each relaxed and with the full k-points, this state lies 33 meV per Mn or U atom below the state whose large Mn spins are parallel. The gap depends on the order: in r²SCAN and on the same k-points, the other state, with opposed spins and no net moment, has a gap that is 0.12 eV wider. The list leaves out further states, from −27 up.", "The fillings of the 5f orbitals in these states weren't compared, so some of the difference between them may not be a coupling of the spins. A test from parallel spins can end in the filling that they have here, and so can't rule that out.", "This order shifts atoms by up to 0.01 Å, which is averaged out in the structure above."], "run_times": {"this_calculation": ["VASP, r²SCAN single point, 4 runs (12 atoms, spin-polarised, light settings): from 12 min to 49 min (both of those: 4×4×4 k-mesh) on 4 vCPUs, summing to 1.8 h.", "VASP, r²SCAN single point, 24 runs (spin-polarised): from 8.3 min to 71 min (both of those: 24 atoms, 32 k-points, light settings) on 16 vCPUs, summing to 13 h.", "The learned potential PET-OMat, finite-difference Hessian to precondition DFT's relaxation, 3 runs: from 8 s to 11 s (both of those: 12 atoms) on 4 vCPUs, summing to 27 s.", "VASP, r²SCAN relaxation, 3 runs (spin-polarised): from 16 min (12 atoms, 3×3×3 k-mesh, 3 steps) to 28 min (12 atoms, 45 k-points, 5 steps) on 16 vCPUs, summing to 64 min.", "VASP, r²SCAN single point with band energies, 3 runs (12 atoms, 96 k-points, spin-polarised): from 21 min (bands at 220 k-points) to 32 min (bands at 211 k-points) on 16 vCPUs, summing to 83 min.", "Together these used 249 vCPU-hours."]}}], "notes_on_the_results": {"notes": ["By their coarse meshes of k-points, the list's energies can be several meV off.", "The magnetic order is undecided, since the lowest states are too close to rank with confidence. One of them has a net moment of 1.0 μB per formula unit, and the values are for another. Spins are opposed in all of the Mn–Mn pairs at 3.70 Å and in half of the Mn–U pairs at 3.70 Å.", "This is the lowest state found from 18 collinear starts. The list's distances and energies, per Mn or U atom, are from rougher runs with fewer k-points, on the structure relaxed from parallel spins. With the two compared states relaxed and with the full k-points, this state lies 3.7 meV per Mn or U atom below parallel spins. The gap depends on the order: in r²SCAN and on the same k-points, another state, with a net moment of 1.0 μB per formula unit, has a gap that is 0.13 eV narrower. The list leaves out further states, from +0.5 up."]}}